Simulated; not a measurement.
{"formula": "Hf3NiRh2Al3", "space_group": "P-62m", "property": "orbital make-up of the electronic states", "method": {"name": "r²SCAN, with Löwdin's projections of the states", "program": "our DFT code", "known_error": "In our tests on 61 crystals, our DFT code and VASP agreed within 0.05 eV on a centre and 1 point on a share nine times in ten, but another choice of orbitals often changes a share by 10 to 60% of itself, and typically moves a centre by 0.1 eV, or by 0.3 for an early metal's d and 0.7 for a metal's p."}, "notes": ["Our DFT code projects the states on free atoms' orbitals, made orthogonal by Löwdin's method, and our own script averages over energy, so counts and shares are approximate.", "A shell's centre is the mean energy of the middle 80% of its filled states, over all its element's atoms, and its marks are the means around their 10% and 90% points. Its count includes its share of the bonds, so a formally empty shell has one too.", "Energies are from the Fermi level, and states are counted down to −12 eV, or −17 for Hf 5d and Al 3p. A shell may have gaps between its marks, so its centre is a mean and needn't be a level. Weight in a distant band can pull a mark far out, and the centre too.", "Densities of states are of both spins, and are converged to about 5%, except beside narrow peaks and in dips. Those at the Fermi level are averaged over about 0.1 eV, so beside a steep edge they take in its tail.", "The rest of the states lies in shells that aren't named, such as most elements' outer s, or in no orbital, as between the atoms. Most metals' empty p shells aren't projected on, so their neighbours' counts and shares take in part of that weight.", "These states are calculated without spin–orbit coupling, which would split Hf 5d."], "structure": {"cell": {"a": 7.132, "c": 3.339}, "sites": [["Hf", "3f", 0.4016, 0, 0], ["Ni", "1a", 0, 0, 0], ["Rh", "2d", "1/3", "2/3", 0.5], ["Al", "3g", 0.7513, 0, 0.5]], "relaxed_in": "r²SCAN", "starting_structure": "a calculated one from the Open Quantum Materials Database"}, "values": {"filled_shells": {"Hf 5d": {"electrons_per_atom": 3.0, "centre_eV": -2.66, "lower_mark_eV": -5.3, "upper_mark_eV": -0.4}, "Ni 3d": {"electrons_per_atom": 8.9, "centre_eV": -2.31, "lower_mark_eV": -3.5, "upper_mark_eV": -1.1}, "Rh 4d": {"electrons_per_atom": 8.3, "centre_eV": -3.18, "lower_mark_eV": -4.5, "upper_mark_eV": -1.6}, "Al 3p": {"electrons_per_atom": 2.4, "centre_eV": -3.12, "lower_mark_eV": -6.5, "upper_mark_eV": -0.5}}, "states_at_the_fermi_level_per_eV_per_atom": 0.56, "mean_states_per_eV_per_atom_in_ranges_from_the_fermi_level": {"−1.5 to 0 eV": 0.64, "−0.3 to 0 eV": 0.59, "0 to 0.3 eV": 0.38, "0 to 1.5 eV": 0.45}, "shares_at_the_fermi_level_percent": {"Hf 5d": 36, "Al 3p": 26, "Rh 4d": 20, "Ni 3d": 8, "the rest": 9}, "states_at_the_fermi_level_per_eV_per_atom_of_its_element": {"Hf 5d": 0.6, "Ni 3d": 0.42, "Rh 4d": 0.52, "Al 3p": 0.44}}, "ground_state": {"method": "r²SCAN", "program": "our DFT code", "energy_above_hull_meV_per_atom": 0, "magnetic_order": "none"}, "notes_on_the_results": {"notes": ["Within 1.5 eV of the Fermi level the density of states, per eV and atom and averaged over about 0.1 eV, is highest (0.89) at +1.30 eV. Within 1.5 eV of the Fermi level it is lowest (0.21) at +0.40 eV."]}, "run_times": {"this_property": ["Our DFT code, r²SCAN single point with density of states (9 atoms, 396 k-points, 2,420-point k-mesh for the density of states): 26 s on 16 vCPUs (AMD EPYC)."]}}